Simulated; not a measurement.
{"formula": "PdCrO2", "space_group": "R-3m", "property": "relaxed structure and ground state", "method": {"name": "B3LYP", "program": "dft", "in_general": "The crystal is relaxed with density functional theory in a plane-wave PAW code, using B3LYP, a hybrid functional that was fitted to molecules, with a fifth of exact exchange, with spin. DFT starts from a learned potential's guess (PET-MAD or PET-OMat) where that lies near the starting structure, and from the starting structure too where the guess goes far. A few collinear magnetic orders are tried wherever a moment survives, and the relaxation keeps the starting symmetry unless such an order lowers it. All this is at 0 K, for perfectly ordered crystals, without zero-point energy, spin–orbit coupling, a Hubbard U or long-range dispersion forces. Here r²SCAN relaxes each crystal first and searches its magnetic orders. B3LYP then relaxes it again on a coarser k-mesh, and its energy is corrected to the usual mesh by the change that r²SCAN shows between the two. In HSE06, where we tested it, that leaves an error of about 2 meV per atom in an insulator, and up to 20 in a metal. Where both functionals give a crystal no moments and a gap of over 0.15 eV, and r²SCAN shows that the coarser mesh displaces its structure, that is corrected in the same way."}, "notes": ["B3LYP began from r²SCAN's result, and ran on a coarser k-mesh. Its energy is corrected to the usual mesh by the change that r²SCAN shows between the two, which in a metal leaves it uncertain by 5 to 20 meV per atom."], "caution": "Some of these results are doubtful; see the notes after them.", "values": {"volume_Å3_per_atom": 11.59, "density_g_per_cm3": 6.82, "formation_energy_eV_per_atom": -1.767, "band_gap_eV": 0.0, "magnetic_order": "antiferromagnetic", "net_spin_moment_μB_per_formula_unit": 0.0, "largest_atomic_spin_moment_μB": 2.43}, "structure": {"cell": {"a": 2.976, "c": 18.143}, "sites": [["Pd", "3a", 0, 0, 0], ["Cr", "3b", 0, 0, 0.5], ["O", "6c", 0, 0, 0.1113]], "relaxed_in": "B3LYP", "starting_structure": "a calculated one from the Materials Project", "before_relaxation": {"space_group": "R-3m", "cell": {"a": 2.944, "c": 18.058}, "sites": [["Pd", "3a", 0, 0, 0], ["Cr", "3b", 0, 0, 0.5], ["O", "6c", 0, 0, 0.1113]]}}, "notes_on_the_results": {"notes": ["Relaxed PdCrO₂: space group R-3m, 4 atoms in the primitive cell, 11.59 Å³ per atom, 6.82 g/cm³", "Neighbours: Pd has 2 O at 2.02 Å (180° apart) and 6 Pd at 2.98 Å. Cr has 6 O at 1.99 Å [CrO₆ octahedron, angles 83 to 97°]. O has 3 Cr at 1.99 Å and 1 Pd at 2.02 Å. The shortest Cr–Cr distance is 2.98 Å and Pd–Cr 3.48 Å.", "Formation energy: −1.767 eV per atom, from fcc Pd (space group Fm-3m, ferromagnetic in the lowest state that our search found in B3LYP, unlike the real metal), antiferromagnetic bcc Cr (space group Im-3m) and O₂ molecules.", "Magnetism: undecided, since B3LYP can't rank its best parallel and opposed orders. The results here are for the one that is antiferromagnetic, with no net moment. Spins are opposed in 2/3 of the Cr–Cr pairs at 2.98 Å. The spins form (110) layers 1.5 Å apart, two up and two down. The moments within atomic spheres, whose radii are about 0.4 of each atom's shortest bond and so grow with it, are Cr ±2.43 μB. r²SCAN searched the magnetic orders from 11 collinear starts, and its best with opposed spins was then relaxed in B3LYP, as were parallel spins. In B3LYP it lies 16.8 meV per Cr below them, give or take 80 on these k-meshes, which is too little to rank them. The order that can't be ranked against this one has a net moment. In r²SCAN itself, the best order with opposed spins lies 38 meV per Cr below parallel spins.", "This order strains the crystal by up to 0.4% and shifts atoms by up to 0.01 Å, which is averaged out in the structure above.", "r²SCAN had relaxed the crystal to 11.16 Å³ per atom.", "Band gap (B3LYP): none, so it is a metal. The run keeps the crystal's symmetry, so it would miss a gap that needs orbitals or charges to order."]}, "run_times": {"this_calculation": ["r²SCAN single point, 16 runs: from 3 s (4 atoms, 400 k-points, light settings) to 45 s (16 atoms, 400 k-points, spin-polarised, light settings) on 4 vCPUs, summing to 3.4 min.", "r²SCAN single point, 2 runs (16 atoms, 1,568 k-points, spin-polarised): 4 to 5 s each on one H100 GPU.", "r²SCAN single point, 3 runs (spin-polarised): from 7 s (16 atoms, 200 k-points) to 14 s (4 atoms, 5,324 k-points) on 16 vCPUs, summing to 33 s.", "r²SCAN relaxation, 5 runs (spin-polarised): from 11 s (4 atoms, 1,024 k-points, 6 steps) to 82 s (4 atoms, 6,125 k-points, 6 steps) on 4 vCPUs, summing to 3.6 min.", "r²SCAN relaxation (16 atoms, 1,568 k-points, spin-polarised, 5 steps): 1.7 min on 16 vCPUs (Intel Xeon).", "r²SCAN+U single point, 11 runs (spin-polarised): from 4 s (4 atoms, 256 k-points) to 10 s (8 atoms, 200 k-points, light settings) on 4 vCPUs (AMD EPYC), summing to 74 s.", "r²SCAN+U single point, 9 runs (spin-polarised): from 5 s (16 atoms, 128 k-points, light settings) to 82 s (16 atoms, 1,568 k-points) on 16 vCPUs (AMD EPYC), summing to 3.5 min.", "r²SCAN+U search for the lowest filling of the orbitals, 2 runs (spin-polarised, light settings): 3 s (4 atoms, 50 k-points) and 9 s (16 atoms, 18 k-points) on 4 vCPUs (AMD EPYC).", "r²SCAN+U single point (4 atoms, 400 k-points, light settings): 2 s on 4 vCPUs (AMD EPYC).", "B3LYP single point, 2 runs (16 atoms, 200 k-points, spin-polarised): 5.7 to 11 min each on 32 vCPUs (AMD EPYC).", "B3LYP single point, 2 runs (4 atoms, 800 k-points, spin-polarised): 93 s to 2.8 min each on 16 vCPUs.", "PBEsol+U single point, 12 runs (spin-polarised): from 3 s (4 atoms, 50 k-points) to 14 s (16 atoms, 20 k-points) on 4 vCPUs, summing to 70 s.", "PBEsol+U search for the lowest filling of the orbitals, 2 runs (spin-polarised, light settings): 1 s (4 atoms, 50 k-points) and 76 s (16 atoms, 20 k-points) on 4 vCPUs (AMD EPYC).", "B3LYP relaxation (16 atoms, 200 k-points, spin-polarised, 5 steps): 30 min on 32 vCPUs (AMD EPYC).", "B3LYP relaxation (4 atoms, 800 k-points, spin-polarised, 5 steps): 4.5 min on 16 vCPUs (AMD EPYC).", "Together these used 30 vCPU-hours and 10 s of an H100."]}}